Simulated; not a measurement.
{"formula": "Tl2Te3", "space_group": "Cc", "property": "an insulator's band gap by Slater's half-occupation idea, a semilocal stand-in for GW", "method": {"name": "the DFT-1/2 method, starting from the crystal as relaxed in r²SCAN+rVV10", "program": "VASP 6.6.1; Quantum ESPRESSO 7.5 for the free atoms' tabulated potentials", "run_in": "PBEsol-1/2", "in_general": "Ferreira, Marques and Teles's method (2008) adds to PBEsol the change in an atom's potential on losing half an electron, cut off to give the widest gap. It is self-consistent, without spin–orbit coupling. Against Tran and Blaha's measured gaps (2017), ours average 0.3 eV too wide for 32 semiconductors (at worst 1.0), and too narrow for five wide-gap oxides (0.5), seven wide-gap halides (1.0), and copper(I) oxide and halides (0.9). Quantum ESPRESSO's atomic code gives that change in the potential, and VASP the levels. Our own scripts trim the change, add it to the PAW data, choose the shells and radii, and find the band edges.", "caveats": ["Its base functional and its rule for d shells were kept here partly because the alternatives overshot measured gaps further, and this crystal may have been among those compared."]}, "caution": "Some of these results are doubtful; see the notes after them.", "structure": {"cell": {"a": 12.005, "b": 6.732, "c": 10.298, "beta": 123}, "sites": [["Tl", "4a", 0, 0.0127, 0], ["Tl", "4a", 0.0747, 0.4112, 0.7403], ["Te", "4a", 0.266, 0.2326, 0.5206], ["Te", "4a", 0.2852, 0.3537, 0.1375], ["Te", "4a", 0.3308, 0.0511, 0.8013]], "relaxed_in": "r²SCAN+rVV10", "starting_structure": "a calculated one from the Materials Project"}, "values": {"band_gap_in_PBEsol-1/2_in_eV": 0.46, "excess_of_the_least_direct_gap_over_the_band_gap_in_PBEsol-1/2_in_eV": 0.3}, "notes_on_the_results": {"notes": ["Band gap in PBEsol-1/2, by VASP, on the structure that r²SCAN+rVV10 gave: 0.46 eV, indirect, from a point near k = (0.43, 0, −0.58) to a point near k = (0, 0.41, 0). The least direct gap is 0.76 eV, at a point near k = (0.16, 0.53, −0.03). Here k is in the reciprocal axes of the conventional cell.", "In plain PBEsol, the valence top's projection on the atoms' orbitals is 75% Te p and 17% Tl s. A quarter of an electron was taken from Te 5p, since its atoms are bonded to corrected atoms and share the hole with them.", "The radius was scanned on a coarser k-mesh, where plain PBEsol gives a gap of 0.34 eV. With Te 5p's potential cut off at 1.81, 2.12 and 2.47 Å, the gap is 0.45, 0.46 and 0.41 eV, so 2.00 Å was taken, at the peak of a curve through those.", "With the correction, Tl 6s holds 18% of the top on that mesh, short of the quarter from which a shell is corrected. Correcting it too would give 0.57 eV there, in place of 0.46. That threshold is only a convention, and a like crystal may fall on its other side.", "With the correction, the projection is 75% Te p and 18% Tl s at the valence top, and 76% Te p at the conduction bottom. Both edges have much Te p in them. The correction lowers all of a shell's orbitals alike, so the method is unreliable for such a gap.", "Band gap in r²SCAN+rVV10 itself, by our DFT code in the ground state: 0.51 eV, indirect, from a point near k = (0.42, 0, −0.56) to a point near k = (0, 0.44, 0)."], "on_the_method": {"caveats": ["With the correction, the projection is 75% Te p and 18% Tl s at the valence top, and 76% Te p at the conduction bottom. Both edges have much Te p in them. The correction lowers all of a shell's orbitals alike, so the method is unreliable for such a gap."]}}, "run_times": {"this_calculation": ["VASP, PBEsol-1/2 ground state and band-edge search, with the coarser runs that choose the correction (10 atoms, 60 k-points): 5.4 min on 16 vCPUs (Intel Xeon)."]}}